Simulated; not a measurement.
{"formula": "Nb4VO12", "space_group": "P1", "property": "magnetic ground state among collinear orders", "method": {"name": "r²SCAN+U (U = 1 eV on V)", "program": "dft", "known_error": "On oxides and halides with a U in our tests, it told rightly whether a magnet has a net moment or is an antiferromagnet in 158 of 184, missed measured ordered moments by 0.3 μB on average, and gave an order to 10 of 11 that really have none. Its competing phases and elements may have used one too. Put on one zero, their energies agreed within 0.13 meV per atom in nine of ten, but about one magnetic run in fifty ended in another state."}, "notes": ["The moments are spins alone, and a site's is that within a sphere whose radius is about 0.4 of its atom's shortest bond.", "A label such as O11 counts that element's sites, in the structure's order.", "A U can give moments to a compound with one d electron that really has none, as it does the metal SrVO₃, and VO₂, whose ions really pair."], "caution": "Some of these results are doubtful; see the notes after them.", "structure": {"cell": {"a": 5.077, "b": 5.553, "c": 7.65, "alpha": 84.78, "beta": 89.57, "gamma": 89.77}, "sites": [["Nb", "1a", 0, 0, 0], ["Nb", "1a", 0.0281, 0.0197, 0.4678], ["Nb", "1a", 0.4912, 0.4861, -0.0023], ["Nb", "1a", 0.527, 0.4879, 0.4773], ["V", "1a", 0.5348, 0.8896, 0.6993], ["O", "1a", 0.1333, 0.0171, 0.2374], ["O", "1a", 0.199, 0.332, 0.9365], ["O", "1a", 0.2557, 0.7513, 0.5562], ["O", "1a", 0.3251, 0.8538, 0.9037], ["O", "1a", 0.3516, 0.195, 0.5736], ["O", "1a", 0.4026, 0.5247, 0.2507], ["O", "1a", 0.6138, 0.5598, 0.7466], ["O", "1a", 0.7076, 0.2201, 0.0409], ["O", "1a", 0.7238, 0.8267, 0.4611], ["O", "1a", 0.8135, 0.7272, 0.0452], ["O", "1a", 0.8427, 0.0223, 0.7367], ["O", "1a", 0.8497, 0.338, 0.4424]], "relaxed_in": "r²SCAN+U (U = 1 eV on V)", "starting_structure": "a calculated one from the Materials Project"}, "values": {"magnetic_order": "ferromagnetic", "kind_of_order_is_decided_in_this_method": false, "net_moment_μB_per_formula_unit": 1.0, "magnetisation_T": 0.054, "site_moments_μB": {"V": 0.76, "O11": -0.05}, "list_of_orders": [{"order": "parallel spins", "energy_meV_per_magnetic_atom": 0}, {"order": "spins opposed in none of the V–V pairs at 5.08 Å, none at 5.55 Å and all at 7.65 Å", "energy_meV_per_magnetic_atom": 0.0}, {"order": "spins opposed in none of the V–V pairs at 5.08 Å, all at 5.55 Å and none at 7.65 Å", "energy_meV_per_magnetic_atom": 0.1}, {"order": "spins opposed in none of the V–V pairs at 5.08 Å, all at 5.55 Å and all at 7.65 Å", "energy_meV_per_magnetic_atom": 0.1}, {"order": "spins opposed in all of the V–V pairs at 5.08 Å, none at 5.55 Å and none at 7.65 Å", "energy_meV_per_magnetic_atom": 0.3}]}, "ground_state": {"method": "r²SCAN+U", "program": "dft", "energy_above_hull_meV_per_atom": 49}, "notes_on_the_results": {"notes": ["By their coarse meshes of k-points, the list's energies can be several meV off.", "The lowest orders that were compared lie within 1 meV per magnetic atom of each other, so in this method the crystal would order only below about 10 K, if at all, unless other pairs of spins couple more strongly.", "The magnetic order is undecided, since the lowest states are too close to rank with confidence. One of them has opposed spins and no net moment, and the values are for another.", "This is the lowest state found from nine collinear starts. The list's distances and energies, per V, are from rougher runs with fewer k-points, on the structure relaxed from parallel spins. With the full k-points, and relaxed only where that promised a gain, the best other state lies within 0.1 meV per V of it. The gap depends on the order: in r²SCAN+U and on the same k-points, another state, with opposed spins and no net moment, has a gap that is 0.07 eV wider. The list leaves out further states, from +0.3 up.", "The electrons with a U may settle in several states, and this is the lowest that a search found in this cell."]}}